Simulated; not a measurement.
{"formula": "Ca4NiO6", "space_group": "R-3c", "property": "quasiparticle band gap", "method": {"name": "G₀W₀ from r²SCAN with the DFT code's correction for the incomplete basis, without phonons or spin–orbit coupling", "program": "The DFT code, with the basis correction from", "known_error": "In our tests on 9 compounds of Fe, Co or Ni, G₀W₀ from r²SCAN with the basis correction and the self-energy's diagonal alone missed 9 measured band gaps by 0.3 eV on average (by 35% in the median) and by 0.4 at worst, and was too wide in 8 and too narrow in 1. Spin–orbit coupling was included in 7 of those tests."}, "notes": ["If the gap lies between d levels of Ni, it is among the least sure in GW, and can change by over 0.5 eV with the functional that GW starts from.", "Excitons absorb light below this gap: by some tens of meV in a covalent semiconductor, by up to several tenths of an eV in an oxide, and by 1 to 4 eV where molecular ions or separate groups, such as NO₂⁻ or VO₄³⁻, hold them.", "Coordinates of k are in the reciprocal axes of the conventional cell."], "caution": "Some of these results are doubtful; see the notes after them.", "values": {"band_gap_eV": 3.09, "gap_type": "indirect, but nearly direct", "valence_top_at": "zone-boundary point k = (0.5, 0.5, 0)", "conduction_bottom_at": "Γ", "least_direct_gap_eV": 3.13, "least_direct_gap_at": "Γ", "numerical_error_eV": 0.25, "quasiparticle_weight_at_valence_top": 0.71, "quasiparticle_weight_at_conduction_bottom": 0.7, "gap_between_the_same_states_in_r²SCAN_eV": 1.78, "gap_between_the_same_states_with_bare_exchange_eV": 12.7}, "structure": {"cell": {"a": 9.094, "c": 11.077}, "sites": [["Ca", "6a", 0, 0, 0.25], ["Ca", "18e", 0.3715, 0, 0.25], ["Ni", "6b", 0, 0, 0], ["O", "36f", 0.0297, 0.1847, 0.4005]], "relaxed_in": "r²SCAN+U (U = 2.4 eV on Ni)", "starting_structure": "a guess, made by putting other elements into another crystal's structure, and relaxing or resizing it with learned potentials"}, "ground_state": {"method": "r²SCAN+U", "program": "dft", "energy_above_hull_meV_per_atom": 4, "band_gap_eV": 1.87, "magnetic_order": "none"}, "notes_on_the_results": {"notes": ["G₀W₀ starts from r²SCAN without the U, whose gap on this structure is 1.78 eV.", "Other k-points, in another valley or along a flat band, lie so near an edge in energy that whether the gap is direct is too close to tell. Taken at face value, the valence band is 0.01 eV lower at a point near k = (0.25, 0.25, 0) than at the zone-boundary point k = (0.5, 0.5, 0).", "On 32 k-points, with the screening and the empty bands cut off at 100 eV, G₀W₀'s gap is an unconverged 3.34 eV between the final edge states. Extrapolating the mesh, from 16 and 32 points, changes that by 0.00 eV. The DFT code's own correction for the incomplete basis, taken from two further runs on that finer mesh, one without it and one with it and with the program's own choice of bands and screening cutoff, changes it by −0.26 eV. The numerical error is about ±0.25 eV, mostly from the basis. The basis's share of that error isn't measured for this crystal, but is taken as 40% of the correction, and at least 0.25 eV.", "The compact d levels of Ni converge very slowly with the basis in GW, so where they form a band edge, the gap rests on the DFT code's correction for that basis, and may be off by a few tenths of an eV.", "As is usual, this G₀W₀ takes only the self-energy's diagonal, and linearises the quasiparticle equation. The weights Z are from the runs without the basis correction.", "The DFT code gives the quasiparticle levels and their correction for the basis, and our own scripts extrapolate them in k-points and interpolate them onto a denser mesh of k-points."]}, "run_times": {"this_property": ["G₀W₀@r²SCAN quasiparticle energies with their ground state (22 atoms, 16 k-points, 694 bands, 100 eV screening cutoff): 44 s on 4 vCPUs (AMD EPYC).", "G₀W₀@r²SCAN quasiparticle energies with their ground state (22 atoms, 32 k-points, 694 bands, 100 eV screening cutoff): 21 s on 16 vCPUs (AMD EPYC).", "G₀W₀@r²SCAN quasiparticle energies without the basis correction, with their ground state (22 atoms, 32 k-points, 694 bands, 100 eV screening cutoff): 55 s on 4 vCPUs (Intel Xeon).", "G₀W₀@r²SCAN quasiparticle energies with the basis correction, with their ground state (22 atoms, 32 k-points, 456 bands, 100 eV screening cutoff): 57 s on 4 vCPUs (Intel Xeon).", "Together these used 16 vCPU-minutes."]}}